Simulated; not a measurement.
{"formula": "Ti2Fe2Ni2GaAl", "space_group": "P-4m2", "property": "magnetic moments under pressure", "method": {"name": "r²SCAN, from cells of slightly less and more volume with the shape and atoms relaxed, at 0 K", "program": "dft", "known_error": "In our tests of r²SCAN on three strongly magnetic metals, the net moment's fall with pressure was within 12% of the measured one in two of them, but three times too small in YFe₂, and in 29 crystals whose d ln m/d ln V was 1 or more, another meta-GGA found no magnetic order in half, and typically differed by a factor of two in the rest."}, "notes": ["The remaining notes are on the crystal's structure and ground state.", "r²SCAN puts the magnetic metals Cr, Fe and Co too low in energy beside many of their compounds, so one that has been made can seem unstable, most of all where that element is among its competing phases.", "r²SCAN can give a metal moments that are too large, or that the real one lacks, and can choose the wrong order."], "structure": {"cell": {"a": 4.139, "c": 5.84}, "sites": [["Ti", "1a", 0, 0, 0], ["Ti", "1c", 0.5, 0.5, 0.5], ["Fe", "2g", 0, 0.5, 0.2501], ["Ni", "2g", 0, 0.5, 0.7479], ["Ga", "1b", 0.5, 0.5, 0], ["Al", "1d", 0, 0, 0.5]], "relaxed_in": "r²SCAN", "starting_structure": "a calculated one from the Open Quantum Materials Database"}, "values": {"log_moment_slope_with_log_volume": 2.4, "hydrostatic_bulk_modulus_GPa": 166}, "ground_state": {"method": "r²SCAN", "program": "dft", "energy_above_hull_meV_per_atom": 27, "magnetic_order": "antiferromagnetic"}, "notes_on_the_results": {"notes": ["With 2% less and more volume (steps of 0.02 in ln V), and the shape and atoms relaxed, in the same magnetic order, the pressure changes by +3.47 and −3.15 GPa, which is a bulk modulus of 166 GPa. Each 1% of volume changes a by 0.33% and c by 0.34%.", "The integral of the spin density's size, which is 0.56 μB per atom, changes by −4.70% when squeezed and by +4.92% when stretched, so d ln m/d ln V is 2.40."]}, "run_times": {"this_property": ["r²SCAN relaxation in a fixed cell, 5 runs (8 atoms, 864 k-points, spin-polarised): from 33 s (1 step) to 62 s (3 steps) on 16 vCPUs (Intel Xeon), summing to 3.8 min."]}}